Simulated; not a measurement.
{"formula": "PaH2I2", "space_group": "R-3m", "property": "relaxed structure and formation energy", "method": {"name": "r²SCAN+rVV10", "program": "dft", "known_error": "On compounds of Pa to Cm in our tests, with or without rVV10, it missed over 50 measured formation enthalpies by 0.07 to 0.08 eV per atom and 147 volumes by 2.2% on average. Its competing phases and elements may have used any of our builds. Put on one zero, their energies agreed within 0.13 meV per atom in nine of ten, but about one magnetic run in fifty ended in another state."}, "notes": ["A learned potential took the relaxation's first steps, and DFT finished it. No distortion of lower symmetry was looked for, except any that an order of spins or orbitals brings, so the crystal may be unstable against one.", "The values with spin–orbit coupling rest on a further run, with no atom moved and the spins started along c. All the others leave it out. With Pa to Cm we haven't tested the coupling's effect on the formation energy against measurement, and it can differ much between functionals and between programs.", "The hull is built from a list of measured and predicted phases of these elements, in the same method. Most of those were relaxed by a learned potential and then loosely by DFT, which in a few left the potential's cell as it was.", "In our tests the cohesive energies of Th to Cm missed by up to 1 eV per atom.", "The formation energy leaves out zero-point energy, which matters with so much hydrogen.", "The formation energy is relative to tetragonal Pa, H₂ molecules and solid I₂.", "Our list of phases has no other structure of this formula, so none was compared.", "Few compounds of Pa have been made, so a missing competing phase is likelier than usual.", "A partly filled 5f shell has several states in r²SCAN, and a calculation can end in one that is up to 0.1 eV per atom above the lowest, with another gap and another ranking of the magnetic orders. In our tests, r²SCAN's volumes for metals with moments on uranium, plutonium or americium ran from 6% too small to 15% too large.", "Protactinium has no stable isotope, so this crystal is radioactive.", "Without a U, r²SCAN+rVV10 can turn an insulating oxide or halide with moments into a metal.", "r²SCAN+rVV10 can give a metal moments that are too large, or that the real one lacks, and can choose the wrong order."], "caution": "Some of these results are doubtful; see the notes after them.", "values": {"formation_energy_eV_per_atom": -0.871, "energy_above_hull_meV_per_atom": 0, "cohesive_energy_eV_per_atom": 3.76, "band_gap_eV": 0.0, "states_at_fermi_level_per_eV_per_atom": 0.11, "unenhanced_sommerfeld_coefficient_mJ_per_K2_per_mol_of_atoms": 0.27, "density_g_per_cm3": 7.11, "volume_Å3_per_atom": 22.75, "magnetic_order": "ferromagnetic", "kind_of_order_is_decided_in_this_method": false, "net_moment_μB_per_formula_unit": 1.0, "formation_energy_with_spin_orbit_eV_per_atom": -0.862, "band_gap_with_spin_orbit_eV": 0.0, "states_at_fermi_level_with_spin_orbit_per_eV_per_atom": 0.17, "dimensions_of_bonding": 2, "is_polar": false, "nearest_neighbours_Å": {"Pa–H": 2.26, "H–I": 2.74}, "neighbours": {"Pa": "6 H at 2.26 Å and 6 I at 3.25 Å [PaH₆I₆ icosahedron]", "H": "3 Pa at 2.26 Å", "I": "1 H at 2.74 Å and 3 Pa at 3.25 Å"}, "shortest_distances_of_other_pairs_Å": {"Pa–Pa": 3.86}, "lowest_mixture_of_other_formulas": [{"formula": "PaHI2", "space_group": "P6_3/mmc", "share_of_atoms": 0.8, "formation_energy_eV_per_atom": -0.962, "structure_is_from": "Alexandria"}, {"formula": "H2", "space_group": "I4/mmm", "share_of_atoms": 0.2, "formation_energy_eV_per_atom": -0.004, "structure_is_from": "the Materials Project"}], "energy_above_that_mixture_meV_per_atom": -100}, "structure": {"cell": {"a": 3.863, "c": 26.404}, "sites": [["Pa", "3a", 0, 0, 0], ["H", "6c", 0, 0, 0.319], ["I", "6c", 0, 0, 0.4229]], "relaxed_in": "r²SCAN+rVV10", "before_relaxation": {"source": "a calculated one from the Alexandria database", "space_group": "R-3m", "cell": {"a": 3.869, "c": 27.18}, "sites": [["Pa", "3a", 0, 0, 0], ["H", "6c", 0, 0, 0.319], ["I", "6c", 0, 0, 0.4199]]}}, "notes_on_the_results": {"notes": ["The states at the Fermi level are averaged over about 0.1 eV. Its bands overlap so little that this average may be what gives it most of them, so they and the Sommerfeld coefficient are only rough.", "Through its 6 H and 6 I, Pa shares faces with 6 Pa.", "The strongest bonds, judged by their lengths, form layers, and the shortest contact between those is I–I at 4.07 Å.", "The relaxed crystal is itself among the listed phases, one from Alexandria.", "The moments on protactinium are the spins alone, without the orbital moment, which opposes the spin and is usually as large or larger. The real moments on protactinium, and their order, may be quite different, and in many such metals they vanish.", "The magnetic order is undecided, since the lowest states are too close to rank with confidence.", "It has no gap, as the valence and conduction bands overlap, by at least 0.11 eV. DFT can miss strong correlation in the 5f bands of protactinium, so the real states at the Fermi level may be quite different.", "With spin–orbit coupling it has no gap, as the valence and conduction bands, of both spins together, overlap by at least 0.23 eV. Without it there is none, as they overlap by at least 0.11 eV. The two overlaps come from different k-points, so a change in them needn't all be the coupling's."]}, "run_times": {"relaxation_and_ground_state": ["The learned potential PET-MAD, first guess at the structure, which DFT may not use (5 atoms): 11 s on 4 vCPUs (AMD EPYC).", "r²SCAN+rVV10 single point, 5 runs: from 4 s (5 atoms, 200 k-points, light settings) to 11 s (10 atoms, 100 k-points, spin-polarised, light settings) on 4 vCPUs, summing to 32 s.", "r²SCAN+rVV10 single point, 5 runs (spin-polarised, light settings): from 7 s to 21 s (both of those: 20 atoms, 64 k-points) on 16 vCPUs, summing to 53 s.", "r²SCAN+rVV10 relaxation, 3 runs (spin-polarised): from 7 s (10 atoms, 484 k-points, 2 steps) to 16 s (5 atoms, 432 k-points, 7 steps) on 16 vCPUs, summing to 35 s.", "r²SCAN+rVV10 single point with band energies, 4 runs (5 atoms, 968 k-points, spin-polarised): from 6 s (bands at 38 k-points) to 11 s (bands at 713 k-points) on 16 vCPUs, summing to 38 s.", "r²SCAN+rVV10 single point with density of states (5 atoms, 200 k-points, 1,600-point k-mesh for the density of states, spin-polarised): 7 s on 16 vCPUs (AMD EPYC).", "r²SCAN+rVV10+SOC single point with density of states (5 atoms, 200 k-points, 1,600-point k-mesh for the density of states): 13 s on 16 vCPUs (AMD EPYC).", "r²SCAN+rVV10+SOC single point with band energies (5 atoms, 200 k-points, bands at 14 k-points): 8 s on 16 vCPUs (Intel Xeon).", "Together these used 44 vCPU-minutes."]}}